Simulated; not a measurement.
{"step": "CH2CH* → C2H2* + H*", "face": "Pt(111)", "about": "Part of a network of reactions for the thermal atomic layer deposition of Pt on itself. The slab was cut from the crystal at rev-vdW-DF2's lattice (a = 3.954 Å), and is 6.8 Å thick, with its lowest 50% of atoms held. In rev-vdW-DF2's tests of this slab with Cl, CO and an adatom, a finer k-mesh than the energies' moved an energy of adsorption by up to 0.02 eV (1.5%), a wider cell (where the site was the same) by 0.03 eV (1.7%), and more held layers by 0.04 eV (2.7%), where the percentages are of those energies' mean size.", "method": "Plane-wave PAW DFT in our DFT code. rev-vdW-DF2 made the structures and vibrations, from starts that learned potentials proposed, and r²SCAN+rVV10, optB88-vdW and RPBE are single points on those structures. optB88-vdW is close kin to rev-vdW-DF2, so their agreement shows little, and RPBE has no dispersion, so it binds large fragments too weakly. A star marks what is adsorbed. Each fragment is alone in its cell on a clean face, where a film that grows is crowded and rough. Energies are electronic, with no zero-point energy unless they say so. The slab is Pt76, with its lowest 38 atoms held, in a cell of 1.29 nm² by 22.5 Å, with a dipole correction. Its k-mesh is 2×2 shifted for structures and 3×3 shifted for energies, which are extrapolated from a Gaussian smearing of 0.2 eV. Each energy had a search for lower electronic states. rev-vdW-DF2's also tested for a magnet, and the other methods have spin only where it found one. Wavenumbers are with the slab held still, so by the reduced mass the stretch of a bond to one of its atoms is too low, by up to about half where that atom is much the lighter. Reactants and products are each at their lowest found, and apart, from runs that aren't among those timed here. Atoms count as bonded within 1.22 times the sum of their covalent radii plus 0.1 Å, and hollows of different stacking aren't told apart.", "search": "The learned potential PET-MAD began 18 scans and 40 guesses with the bonds half made, and refined the lowest, which it also tried at 24 other places. Another learned potential climbed from 32 copies of the lowest tops. DFT tried 2 of the lowest paths, and a lower one may exist. Moves between sites and conformers are taken to be faster than the step. One calculator jumped between all these structures, which is the likely cause of any warning on its trajectory's energy.", "known_errors": ["Against 15 barriers of small molecules on Ru, Rh, Ir and NiAl, derived from measurements (three are those of functionals that match molecular beams, one of them RPBE), the mean absolute error was 0.41 eV (46% of the mean size) in rev-vdW-DF2, 0.50 (55%) in r²SCAN+rVV10, 0.35 (39%) in optB88-vdW and 0.16 (18%) in RPBE. On average rev-vdW-DF2 put the 7 from the gas 0.56 eV (77%) too low, the 5 splittings on the surface 0.29 eV (31%) too low and the 3 recombinations 0.28 eV (22%) too high. In rev-vdW-DF2, 29 differences between them of over 0.2 eV (0.87 on average) were 58% off, and 86% had the right sign. So rev-vdW-DF2 missed our pass mark (0.2 eV and 25%, with differences under 50% off and 85% right in sign). RPBE met it. Trends between faces are barely tested. No measured case had a halogen, a precursor or a large ligand, or was on Mo or a silicide.", "A random 162 steps were searched again on PET-MAD alone, about three times as hard and from another seed. In rev-vdW-DF2 its top was over 0.1 eV lower (about 14% of a typical barrier) in 24, and that much higher in 11. Only 10 of the lower ones were converged saddles that lead to the products, and those were at most 0.5 eV lower.", "As a test of the program alone, VASP made r²SCAN+rVV10 single points on the same structures for 1099 steps of smaller fragments without spin. Its barriers differed from our DFT code's by a mean 0.004 eV (0.6% of their mean size), and by at most 0.03."], "outcome": "The top is a saddle that was converged on DFT's forces, with a negative curvature along its mode. DFT relaxations from its two sides gave the structures before and after it. Those could stop at 0.05 eV/Å, so either may be a shelf and no true minimum.", "top_above_the_reactants_eV": {"rev-vdW-DF2": 0.77, "r²SCAN+rVV10": 0.69, "optB88-vdW": 0.88, "RPBE": 0.89, "range": "0.20 eV, 25% of their mean size (0.19 eV without RPBE)"}, "reaction_energy_eV": {"rev-vdW-DF2": -0.02, "r²SCAN+rVV10": -0.15, "optB88-vdW": 0.09, "RPBE": 0.11, "range": "0.26 eV, of values near zero (0.24 eV without RPBE)", "signs": "differ"}, "rates": {"about": "By transition-state theory, at kT/h over the highest in free energy of the top and the two sides, with no tunnelling, diffusion or count of equivalent paths. Where two fragments meet, a constant is per site, and is to be multiplied by both coverages. The adsorbate's atoms vibrate harmonically on a rigid slab, with imaginary modes and those under 50 cm⁻¹ raised to that, which understates the entropy of what is loosely bound.", "°C": [200, 300, 400], "forward": {"rev-vdW-DF2_zero_point_change_to_the_top_eV": -0.12, "rev-vdW-DF2_prefactor_over_the_top_at_300_°C_per_s": "9.5e+12", "log10_rate_constant_per_s": {"rev-vdW-DF2": [6.0, 7.3, 8.2], "r²SCAN+rVV10": [6.8, 7.9, 8.7], "optB88-vdW": [4.8, 6.3, 7.3], "RPBE": [4.7, 6.2, 7.3], "range": [2.1, 1.7, 1.4], "range_without_RPBE": [2.0, 1.6, 1.4]}}, "backward": {"rev-vdW-DF2_zero_point_change_to_the_top_eV": 0.03, "rev-vdW-DF2_prefactor_over_the_top_at_300_°C_per_s": "8.4e+12", "log10_rate_constant_per_s": {"rev-vdW-DF2": [4.2, 5.7, 6.8], "r²SCAN+rVV10": [3.6, 5.2, 6.4], "optB88-vdW": [4.2, 5.7, 6.8], "RPBE": [4.2, 5.8, 6.9], "range": [0.6, 0.6, 0.5], "range_without_RPBE": [0.6, 0.5, 0.4]}}}, "in_rev-vdW-DF2": {"apart": {"CH2CH*": "C to 2 Pt; C to 1 Pt", "C2H2*": "C to 2 Pt (×2)", "H*": "H to 3 Pt"}, "along_the_path": {"before": {"eV_against_the_top_on_the_structures_mesh": -0.3, "parting_C3–H5_Å": 1.1, "bonded": "C to 2 Pt; C to 1 Pt"}, "top": {"eV_against_the_top_on_the_structures_mesh": 0.0, "parting_C3–H5_Å": 1.45, "bonded": "C to 2 Pt (×2); H to 1 Pt"}, "after": {"eV_against_the_top_on_the_structures_mesh": -0.63, "parting_C3–H5_Å": 2.85, "bonded": "C to 2 Pt (×2); H to 2 Pt"}}, "at_the_top": {"bonds_to_the_slab_Å": {"C1–Pt(s)": [1.99, 2.2], "C3–Pt(s)": [2.12, 2.2], "H5–Pt(s)": [1.64]}, "own_bonds_Å": {"C1–H2": 1.09, "C1–C3": 1.41, "C3–H4": 1.09}, "bader_charge_e": -0.02, "bader_charges_e": {"C1": -0.12, "H2": 0.09, "C3": -0.17, "H4": 0.1, "H5": 0.08}, "work_function_eV": {"clean": 5.95, "with_it": 5.39}, "d_band_centre_of_the_bonded_atoms_when_clean_eV": -2.18, "largest_move_of_a_slab_atom_Å": 0.21, "wavenumbers_cm-1": "711i 272 283 319 502 531 627 791 894 1045 1158 1251 1905 3033 3050", "structure_Å": "C1 0.00 0.00 1.61; H2 -0.74 -0.10 2.40; C3 1.28 -0.59 1.68; H4 1.59 -1.25 2.50; H5 2.38 0.34 1.73; Pt(s) 0.12 -1.64 0.14; Pt(s) -0.26 1.28 0.10; Pt(s) 2.54 0.09 0.12"}}, "run_times": ["a search for a fragment's poses with the learned potential PET-MAD (81 atoms): 205 s on 16 vCPUs (Intel Xeon).", "a search for a step's saddles with the learned potential PET-MAD (81 atoms): 1,100 s on 16 vCPUs (Intel Xeon).", "rev-vdW-DF2 search for a saddle and its ends in our DFT code, with the learned potential PET-MAD choosing the steps (81 atoms): 1,071 s on 16 vCPUs (AMD EPYC).", "rev-vdW-DF2 relaxation of a slab in our DFT code (76 atoms): 85 s on 16 vCPUs (Intel Xeon).", "rev-vdW-DF2 single point on a slab in our DFT code, with a search for lower electronic states, 3 runs (76 to 81 atoms): 46 to 577 s each on 16 vCPUs (AMD EPYC, Intel Xeon).", "r²SCAN+rVV10 single point on a slab in our DFT code, with a search for lower electronic states, 2 runs (76 to 81 atoms): 208 to 263 s each on 16 vCPUs (AMD EPYC, Intel Xeon).", "optB88-vdW single point on a slab in our DFT code, with a search for lower electronic states, 2 runs (76 to 81 atoms): 71 to 94 s each on 16 vCPUs (AMD EPYC).", "RPBE single point on a slab in our DFT code, with a search for lower electronic states, 2 runs (76 to 81 atoms): 59 to 78 s each on 16 vCPUs (AMD EPYC).", "searches for saddles and their ends with a learned potential, and not DFT (81 atoms): 21 s on one shared H100.", "rev-vdW-DF2 force constants of an adsorbate by finite differences in our DFT code (81 atoms): 513 s on 16 vCPUs (AMD EPYC)."]}